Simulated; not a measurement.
{"formula": "Cu2MgIn2S5", "space_group": "Cm", "property": "dielectric response", "method": {"name": "r²SCAN perturbation theory, at 0 K", "program": "dft"}, "notes": ["In our tests on crystals that have gaps under 1.5 eV and no Pb or Bi, the electronic permittivity was up to 40% off.", "Our six compounds of Cu had electronic permittivities 15 to 38% too high.", "The indices and the reflectance, at normal incidence, hold well below the gap and above the vibrations, and the polarisability is by Clausius and Mossotti's relation. A single permittivity is a mean over directions, and the single index and the reflectance follow from the mean electronic permittivity. The principal indices are listed lowest first, and the birefringence is their spread.", "Tensors have x along a and y in the plane of a and b, and a Born tensor is that of the atom at its site's listed position, with a row for each direction of the field. An element's sites are numbered in the structure's order.", "The listed frequencies are harmonic, at Γ and transverse, with each degenerate set given once. Stability away from Γ wasn't calculated.", "The static permittivity is for a cell that keeps its shape, so it leaves out any part from a piezoelectric strain.", "The remaining notes are on the crystal's structure and ground state.", "r²SCAN puts Cu's and Ag's filled d levels too high, so such a compound's gap is typically 0.6 to 1.1 eV too narrow, and can close."], "caution": "Some of these results are doubtful; see the notes after them.", "values": {"static_permittivity": 10.2, "electronic_permittivity": 7.35, "ionic_permittivity": 2.86, "refractive_index": 2.71, "principal_refractive_indices": [2.686, 2.699, 2.746], "birefringence": 0.059, "reflectance_below_the_gap": 0.212, "electronic_polarisability_Å3_per_formula_unit": 34.9, "static_permittivity_tensor": [[10.1, 0, -0.04], [0, 10.7, 0], [-0.04, 0, 9.82]], "electronic_permittivity_tensor": [[7.34, 0, -0.16], [0, 7.28, 0], [-0.16, 0, 7.42]], "born_charges_e": [{"site": "Cu1", "mean": 0.85, "tensor": [[0.85, 0, 0.12], [0, 0.93, 0], [-0.17, 0, 0.78]]}, {"site": "Cu2", "mean": 0.81, "tensor": [[0.79, 0, 0.02], [0, 0.89, 0], [-0.08, 0, 0.75]]}, {"site": "Mg", "mean": 1.99, "tensor": [[2.06, 0, 0.26], [0, 1.82, 0], [-0.19, 0, 2.1]]}, {"site": "In1", "mean": 2.83, "tensor": [[2.67, 0, 0.18], [0, 3.03, 0], [-0.05, 0, 2.78]]}, {"site": "In2", "mean": 2.82, "tensor": [[2.97, 0, 0.28], [0, 2.97, 0], [-0.13, 0, 2.52]]}, {"site": "S1", "mean": -1.8, "tensor": [[-1.24, 0, 0.25], [0, -2.68, 0], [0.28, 0, -1.47]]}, {"site": "S2", "mean": -2.0, "tensor": [[-1.77, 0, 0.23], [0, -2.57, 0], [0.67, 0, -1.67]]}, {"site": "S3", "mean": -1.8, "tensor": [[-2.26, 0, -0.22], [0, -1.39, 0], [0.12, 0, -1.76]]}, {"site": "S4", "mean": -1.79, "tensor": [[-2.39, 0, -0.5], [0, -1.18, 0], [-0.36, 0, -1.8]]}, {"site": "S5", "mean": -1.91, "tensor": [[-1.67, 0, -0.62], [0, -1.82, 0], [-0.09, 0, -2.25]]}], "infrared_active_frequencies_cm-1": [48, 57, 67, 73, 81, 86, 91, 93, 121, 135, 166, 179, 230, 246, 247, 248, 276, 282, 291, 297, 298, 311, 323, 330, 337, 347, 382], "permittivity_that_each_adds": [0.02, 0.01, 0.13, 0.0, 0.03, 0.01, 0.03, 0.02, 0.0, 0.02, 0.1, 0.07, 0.38, 0.31, 0.1, 0.06, 0.22, 0.16, 0.27, 0.01, 0.18, 0.28, 0.05, 0.01, 0.16, 0.14, 0.12], "other_optical_frequencies_cm-1": [], "highest_polar_longitudinal_frequency_cm-1": 397}, "structure": {"cell": {"a": 20.493, "b": 3.955, "c": 5.513, "beta": 105.53}, "sites": [["Cu", "2a", 0, 0, 0], ["Cu", "2a", 0.1956, 0, 0.1993], ["Mg", "2a", 0.4039, 0, 0.4137], ["In", "2a", 0.596, 0, 0.6058], ["In", "2a", 0.7974, 0, 0.8161], ["S", "2a", 0.0983, 0, 0.3319], ["S", "2a", 0.2946, 0, 0.5332], ["S", "2a", 0.4984, 0, 0.7833], ["S", "2a", 0.6975, 0, 0.9841], ["S", "2a", 0.904, 0, 0.1547]], "relaxed_in": "r²SCAN", "starting_structure": "a calculated one, made by putting other elements into a structure from the Materials Project or the Crystallography Open Database and relaxing it with the learned potential PET-OMat"}, "ground_state": {"method": "r²SCAN", "program": "dft", "energy_above_hull_meV_per_atom": 23, "magnetic_order": "none"}, "notes_on_the_results": {"notes": ["The k-mesh may be coarse for the vibrations. It wasn't refined further, since a small error in their forces would change the static permittivity by under 4%.", "The least direct gap is only 0.42 eV in r²SCAN, whose gaps are usually too narrow, so the electronic permittivity and the figures that follow from it may be too large. In our tests r²SCAN's ε∞ was 7% above measurement in GaAs, but 29% in Cu₂O, whose band edge has d states.", "Of the 2.86 that the ions add to the mean permittivity, 0.38 comes from the vibration at 230 cm⁻¹ (kinetic energy 75% S and 22% Cu), 0.31 from that at 246 cm⁻¹ (79% S) and 0.28 from that at 311 cm⁻¹ (69% S and 25% Mg). The lowest vibration that adds 0.1 or more is at 67 cm⁻¹ (48% Cu, 37% In and 15% S), and adds 0.13. The polar vibrations' mean frequency, weighted by what each adds and taken over inverse squares, is 189 cm⁻¹. That leaves out those under 67 cm⁻¹, which together add only 0.02.", "The lowest optical vibration's kinetic energy is 62% In, 20% S and 16% Cu, and the highest one's 51% Mg and 48% S."], "on_the_method": {"known_error": "In our tests against measurements, in r²SCAN, electronic permittivities over 5, in transition metals' compounds, were typically 16% too high (12 crystals), and static ones under 20 in those compounds were 13% off (10, mostly measured at room temperature)."}}, "run_times": {"this_property": ["r²SCAN DFPT Γ-point phonons, permittivity and Born charges with their ground state (10 atoms, 192 k-points, further k-points of its own for the field's response): 2.2 min on 16 vCPUs (AMD EPYC)."]}}